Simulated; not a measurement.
{"material": "amorphous SiO₂/largely crystalline HfO₂ with an oxide layer of 75% Sr and 25% Zr", "family": "dipole layers between amorphous silica and largely crystalline hafnia", "design": {"dopant": "Sr", "codopant": "Zr", "share": 25}, "added_cations_1e14_per_cm2": {"Sr": 5.44, "Zr": 1.81}, "method": "Learned potentials made this structure. NEP89 quenched the two films, and PET-MAD relaxed them, and then, with every mass set to 25 u, melted the middle of the stack at 5000 K, held it at 3200 K for 4.5 ps, cooled it to 1400 K in 9 ps and then to 100 K, and relaxed it. r²SCAN at 500 eV (PAW, Γ point, dipole correction) then relaxed it for up to 12 steps, towards 0.12 eV/Å. Atoms tagged 0 stayed where the potentials put them, and those tagged 2 moved as one body. The undoped stacks' and crystalline oxides' values were calculated beforehand in the DFT code, with the same PAW files. A threshold shift is the vacuum step of a blank, which is the same stack with a layer of HfO₂, less this stack's.", "check_against_measurements": "This method missed its check: for six elements, differences between mean shifts were 0.32 V off, where 0.25 was allowed and predicting no change gives 0.44. That supports a large change's direction, and not its size. The other quantities are unchecked. Measured with Sr alone, in other stacks: the most negative of five caps of unknown dose (Kirsch et al., Applied Physics Letters, 2008), whose shifts were 0.25 to 0.6 V in size (Sivasubramani et al., VLSI Symposium 2007). No measured shift was compared for Zr.", "limits": "There is no silicon channel, gate metal or fixed charge, and the layer was put at the interface by hand. The potentials have no explicit long-range electrostatics. PET-MAD's energies favour large dipoles more than r²SCAN's do, so it probably exaggerates differences between layers. The slab's free faces can set its gap. The melt's height is fixed by an assumed volume for each oxide, which the added thickness mostly repeats.", "note": "This is one small glass. Its step scatters from glass to glass by 0.6 to 1.2 V, depending on the layer, so only the mean of many is a prediction. A state's shares are as the DFT code divides it among the atoms, and another division would give other shares.", "zero_of_the_shifts": "The blank only adds HfO₂ to HfO₂, which should shift nothing, yet its vacuum step lies 0.26 ± 0.05 V from that of the stack with no layer, for an unknown cause. So the zero of these shifts is unsure by about that much, and those from the blank were mostly more negative than the measured ones.", "threshold_shift_of_all_cells_V": {"mean": -1.057, "standard_error": 0.075, "cells": 128, "mean_from_the_stack_with_no_layer": -0.793}, "r2SCAN": {"vacuum_step_hafnia_less_silica_eV": -0.476, "slab_gap_eV": 4.212, "highest_filled_state_shares": {"Si": 0.0, "O": 0.97, "Hf": 0.01, "Zr": 0.01, "Sr": 0.01}, "lowest_empty_state_shares": {"Si": 0.1, "O": 0.6, "Hf": 0.19, "Zr": 0.01, "Sr": 0.09}, "threshold_shift_V": -1.004, "largest_force_left_eV_per_angstrom": 0.045, "dopants": {"Sr": {"effective_coordination_number": 5.1, "oxygen_bond_angstrom": 2.526, "share_of_its_oxygens_on_Si": 0.5, "share_of_its_oxygens_on_Hf": 0.46}, "Zr": {"effective_coordination_number": 4.82, "oxygen_bond_angstrom": 2.048, "share_of_its_oxygens_on_Si": 0.22, "share_of_its_oxygens_on_Hf": 0.56}}, "Si_O_Si_bridges": 43, "oxygens_on_one_Si": 10, "O_O_bonds": 0}, "structure_from_the_learned_potentials": {"cell_angstrom": [10.5, 10.5, 29.0], "elements": "Si O Si O O O O O O Si O O Si O O O Si O O O Si O O O Si O O O O O Si O Si Si Si Si Si Si O O O O O Si Si O O O Si O O Si O Si Si O O Si O Si O O O O Si O O O O O Si O O Hf O O O O O O O O Hf Hf O Hf O O Hf O O O O O O O O O Hf Hf Hf Hf Hf Hf Hf O Hf O O O O O Hf Hf Hf Hf O O O Hf O O O Hf O O O Hf O O O O O Hf Hf O O O O Hf O Hf O O O O O Zr O Sr Zr O Sr Sr Sr Sr O Sr O O O O", "tags": "001010011000010001111111000001010000111000110110110101100110010001101110211221221112112121212112221212111221111211212211222211222212122112121221111111111111111111", "positions_angstrom": [[4.132, 8.754, 5.907], [2.688, 8.373, 5.206], [10.052, 9.498, 16.482], [7.721, 10.191, 6.269], [0.199, 5.966, 12.178], [3.812, 10.216, 6.515], [1.936, 1.716, 6.026], [3.988, 3.299, 10.067], [6.806, 9.839, 10.942], [5.612, 3.394, 6.619], [0.353, 2.418, 8.116], [10.269, 0.332, 6.622], [8.254, 7.881, 8.443], [9.285, 2.89, 10.322], [8.756, 3.938, 7.878], [3.432, 5.638, 8.326], [9.342, 2.672, 8.709], [2.165, 1.561, 10.814], [9.115, 6.238, 14.28], [6.323, 2.962, 11.025], [4.075, 7.813, 11.317], [6.14, 5.213, 9.954], [2.392, 0.805, 13.408], [1.36, 6.578, 10.004], [0.407, 1.832, 6.577], [3.043, 1.366, 8.295], [9.001, 9.326, 8.426], [4.945, 4.82, 6.196], [0.233, 7.231, 5.527], [2.798, 7.066, 12.128], [9.237, 6.753, 5.966], [3.612, 7.814, 9.764], [8.638, 3.799, 6.251], [2.546, 6.866, 8.95], [3.883, 5.871, 6.771], [1.753, 7.31, 6.053], [1.153, 7.108, 11.544], [6.453, 2.313, 12.514], [4.641, 0.75, 10.196], [9.83, 2.774, 5.75], [2.514, 5.866, 5.875], [5.71, 3.415, 8.224], [9.32, 3.955, 12.875], [1.819, 1.902, 12.418], [7.04, 8.724, 6.049], [5.971, 3.296, 13.714], [10.033, 0.076, 15.305], [8.46, 1.379, 8.231], [5.544, 3.714, 9.794], [0.102, 1.685, 12.334], [4.424, 7.41, 6.795], [9.264, 5.582, 12.833], [5.634, 8.903, 5.245], [6.839, 6.39, 10.826], [9.373, 2.64, 11.938], [9.16, 6.843, 7.588], [8.917, 5.226, 5.538], [3.411, 1.743, 9.838], [7.789, 7.332, 9.887], [3.354, 1.25, 6.727], [6.888, 8.104, 7.571], [0.556, 8.524, 11.926], [7.098, 3.296, 5.954], [4.581, 2.198, 6.215], [8.854, 0.055, 7.381], [5.581, 0.941, 12.667], [7.077, 4.831, 16.349], [1.863, 7.658, 7.672], [7.904, 5.939, 11.962], [5.473, 6.989, 11.532], [5.407, 10.406, 11.348], [8.114, 7.74, 5.303], [9.21, 1.522, 23.74], [6.666, 1.573, 18.357], [5.459, 3.36, 17.94], [6.401, 1.519, 23.79], [9.211, 5.024, 23.738], [8.136, 8.658, 20.101], [1.471, 3.27, 21.979], [3.966, 8.52, 23.741], [5.383, 8.428, 19.605], [8.117, 4.943, 20.165], [1.711, 8.599, 18.271], [0.005, 10.269, 23.367], [8.052, 3.207, 18.206], [4.116, 3.314, 19.651], [3.961, 1.527, 23.736], [3.655, 8.411, 15.268], [7.838, 1.521, 22.267], [5.304, 1.566, 19.85], [4.002, 6.77, 21.782], [2.77, 10.324, 18.153], [9.217, 8.522, 23.741], [5.399, 4.958, 19.991], [5.837, 6.504, 14.518], [3.958, 5.024, 23.742], [6.4, 5.02, 23.792], [3.996, 3.277, 21.781], [6.796, 4.992, 18.484], [5.255, 6.771, 23.367], [6.931, 8.716, 18.238], [2.59, 5.022, 22.265], [9.518, 3.304, 19.559], [9.328, 6.727, 19.713], [4.134, 6.664, 19.609], [6.721, 3.271, 21.978], [0.008, 6.771, 23.363], [6.175, 8.212, 16.441], [8.031, 10.49, 18.153], [8.075, 1.502, 20.122], [0.124, 1.52, 19.956], [9.247, 3.27, 21.784], [5.694, 3.648, 15.818], [1.553, 1.502, 18.519], [7.838, 5.021, 22.267], [4.25, 10.229, 19.631], [9.25, 10.269, 21.783], [1.151, 5.021, 23.789], [7.452, 8.947, 13.963], [9.363, 10.357, 19.683], [1.151, 1.52, 23.794], [6.407, 8.522, 23.793], [6.724, 10.27, 21.975], [5.25, 3.271, 23.365], [2.829, 6.988, 17.915], [5.535, 10.357, 17.994], [6.726, 6.772, 21.981], [5.258, 10.269, 23.365], [1.474, 10.271, 21.979], [4.001, 10.268, 21.784], [7.852, 6.772, 18.356], [9.251, 6.772, 21.781], [0.174, 2.835, 17.743], [2.593, 8.522, 22.267], [2.587, 1.521, 22.268], [2.806, 1.49, 20.171], [2.857, 5.02, 20.044], [1.477, 6.773, 21.973], [0.117, 8.28, 19.441], [0.001, 3.27, 23.367], [3.996, 4.814, 15.633], [7.842, 8.521, 22.268], [1.158, 8.519, 23.79], [2.869, 8.526, 20.095], [10.445, 5.156, 19.189], [2.201, 3.407, 12.756], [8.044, 1.824, 12.523], [7.587, 7.418, 15.056], [2.858, 2.946, 18.086], [1.673, 4.866, 17.49], [4.57, 6.88, 16.022], [4.313, 9.286, 11.917], [8.807, 9.761, 12.163], [3.916, 4.845, 13.086], [9.061, 2.259, 15.917], [5.434, 10.16, 15.039], [5.249, 6.276, 17.926], [1.722, 9.249, 14.084], [0.114, 10.337, 17.901], [6.581, 1.799, 16.175], [0.841, 8.468, 16.404], [8.736, 8.556, 16.625]]}, "structure_after_r2SCAN": {"cell_angstrom": [10.5, 10.5, 29.0], "elements": "Si O Si O O O O O O Si O O Si O O O Si O O O Si O O O Si O O O O O Si O Si Si Si Si Si Si O O O O O Si Si O O O Si O O Si O Si Si O O Si O Si O O O O Si O O O O O Si O O Hf O O O O O O O O Hf Hf O Hf O O Hf O O O O O O O O O Hf Hf Hf Hf Hf Hf Hf O Hf O O O O O Hf Hf Hf Hf O O O Hf O O O Hf O O O Hf O O O O O Hf Hf O O O O Hf O Hf O O O O O Zr O Sr Zr O Sr Sr Sr Sr O Sr O O O O", "tags": "001010011000010001111111000001010000111000110110110101100110010001101110211221221112112121212112221212111221111211212211222211222212122112121221111111111111111111", "positions_angstrom": [[4.132, 8.754, 5.907], [2.688, 8.373, 5.206], [9.87, 9.154, 15.91], [7.721, 10.191, 6.269], [0.232, 5.904, 12.154], [3.812, 10.216, 6.515], [1.936, 1.716, 6.026], [4.119, 3.147, 10.189], [6.872, 9.682, 10.724], [5.612, 3.394, 6.619], [0.353, 2.418, 8.116], [10.269, 0.332, 6.622], [8.254, 7.881, 8.443], [9.369, 2.871, 10.311], [8.756, 3.938, 7.878], [3.432, 5.638, 8.326], [9.342, 2.672, 8.709], [2.264, 1.41, 10.842], [9.14, 6.037, 14.274], [6.575, 2.591, 10.721], [4.082, 7.77, 11.268], [6.228, 5.019, 10.116], [2.497, 0.895, 13.478], [1.375, 6.436, 9.954], [0.407, 1.832, 6.577], [3.043, 1.366, 8.295], [9.001, 9.326, 8.426], [4.945, 4.82, 6.196], [0.233, 7.231, 5.527], [2.799, 7.018, 12.045], [9.237, 6.753, 5.966], [3.57, 7.856, 9.735], [8.638, 3.799, 6.251], [2.546, 6.866, 8.95], [3.883, 5.871, 6.771], [1.753, 7.31, 6.053], [1.16, 7.023, 11.462], [6.557, 2.141, 12.284], [4.684, 0.569, 10.048], [9.83, 2.774, 5.75], [2.514, 5.866, 5.875], [5.71, 3.415, 8.224], [9.387, 3.84, 12.828], [1.85, 1.867, 12.399], [7.04, 8.724, 6.049], [5.944, 3.241, 13.272], [9.828, -0.336, 14.652], [8.46, 1.379, 8.231], [5.66, 3.551, 9.797], [0.159, 1.535, 12.288], [4.424, 7.41, 6.795], [9.324, 5.467, 12.812], [5.634, 8.903, 5.245], [6.886, 6.318, 10.828], [9.469, 2.532, 11.896], [9.16, 6.843, 7.588], [8.917, 5.226, 5.538], [3.479, 1.621, 9.84], [7.831, 7.204, 9.846], [3.354, 1.25, 6.727], [6.888, 8.104, 7.571], [0.561, 8.458, 11.72], [7.098, 3.296, 5.954], [4.581, 2.198, 6.215], [8.854, 0.055, 7.381], [5.7, 0.783, 12.483], [6.899, 4.652, 15.82], [1.863, 7.658, 7.672], [7.939, 5.901, 11.997], [5.477, 6.953, 11.359], [5.5, 10.254, 11.185], [8.114, 7.74, 5.303], [9.112, 1.233, 23.142], [6.563, 1.312, 17.817], [5.344, 3.095, 17.421], [6.303, 1.23, 23.192], [9.113, 4.735, 23.139], [8.039, 8.387, 19.511], [1.373, 2.982, 21.38], [3.869, 8.231, 23.143], [5.252, 8.165, 19.035], [8.044, 4.657, 19.58], [1.6, 8.298, 17.655], [-0.092, 9.98, 22.768], [7.941, 2.948, 17.617], [3.992, 3.036, 19.075], [3.864, 1.238, 23.138], [3.486, 8.248, 14.961], [7.741, 1.232, 21.669], [5.19, 1.281, 19.285], [3.904, 6.481, 21.183], [2.642, 10.031, 17.541], [9.119, 8.233, 23.142], [5.293, 4.672, 19.465], [5.554, 6.244, 14.018], [3.86, 4.735, 23.143], [6.302, 4.731, 23.193], [3.898, 2.988, 21.183], [6.685, 4.729, 17.965], [5.158, 6.482, 22.769], [6.828, 8.452, 17.717], [2.492, 4.733, 21.667], [9.423, 3.032, 18.956], [9.245, 6.442, 19.113], [3.987, 6.372, 19.051], [6.624, 2.982, 21.379], [-0.09, 6.482, 22.764], [5.994, 7.889, 15.971], [7.91, 10.241, 17.578], [7.974, 1.238, 19.529], [0.026, 1.235, 19.351], [9.15, 2.981, 21.185], [5.531, 3.424, 15.357], [1.45, 1.217, 17.908], [7.74, 4.732, 21.668], [4.126, 9.957, 19.034], [9.152, 9.98, 21.185], [1.054, 4.732, 23.19], [7.277, 8.594, 13.552], [9.263, 10.09, 19.084], [1.053, 1.231, 23.196], [6.31, 8.233, 23.194], [6.627, 9.981, 21.376], [5.153, 2.982, 22.766], [2.686, 6.664, 17.317], [5.419, 10.101, 17.406], [6.628, 6.483, 21.382], [5.16, 9.98, 22.767], [1.377, 9.982, 21.38], [3.903, 9.979, 21.186], [7.721, 6.492, 17.815], [9.153, 6.483, 21.182], [0.053, 2.536, 17.134], [2.496, 8.233, 21.669], [2.489, 1.232, 21.669], [2.693, 1.195, 19.564], [2.741, 4.727, 19.462], [1.379, 6.484, 21.374], [0.002, 8.022, 18.823], [-0.096, 2.981, 22.769], [3.815, 4.553, 15.175], [7.745, 8.232, 21.67], [1.06, 8.23, 23.192], [2.739, 8.233, 19.483], [10.343, 4.88, 18.552], [2.024, 3.422, 12.606], [8.145, 1.709, 12.491], [7.345, 7.049, 14.633], [2.744, 2.659, 17.492], [1.536, 4.529, 16.752], [4.344, 6.629, 15.596], [4.373, 9.225, 11.877], [8.841, 9.612, 12.134], [3.914, 4.71, 12.65], [8.95, 1.943, 15.369], [5.291, 9.932, 14.71], [5.111, 5.98, 17.416], [1.699, 9.244, 13.795], [-0.035, 10.072, 17.25], [6.462, 1.576, 15.625], [0.663, 8.139, 15.824], [8.544, 8.271, 16.15]]}, "run_times": ["melt and quench of 2 cells with the learned potential PET-MAD, 64 runs (162 atoms): 3,407 to 6,170 s each on 4 vCPUs (AMD EPYC).", "r²SCAN relaxation, 128 runs (162 atoms): 111 to 1,262 s each on 16 vCPUs (AMD EPYC, Intel Xeon).", "HSE06 single point, 4 runs (162 atoms): 439 to 702 s each on 16 vCPUs (AMD EPYC)."]}